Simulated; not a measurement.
{"formula": "BaMg6Au3", "space_group": "P2_1/m", "property": "Mössbauer parameters", "of": {"nucleus": "197Au"}, "method": {"name": "r²SCAN", "program": "dft", "known_error": "Those of linear gold(I) were 11 to 38% too small, and those of square-planar gold(III) up to 1.9 mm/s off, most of all where the measured one is near zero."}, "notes": ["Spin–orbit coupling is left out, which can move the gradients at and beside Au. In our tests it moved some heavy elements' by next to nothing, and Bi's in Bi₂Se₃ by over half.", "The line was fitted to shifts from −1.47 to +2.45 mm/s, so one outside that range may be further off."], "caution": "Some of these results are doubtful; see the notes after them.", "structure": {"cell": {"a": 9.949, "b": 4.388, "c": 10.858, "beta": 97.44}, "sites": [["Ba", "2e", 0.0761, 0.25, 0.2097], ["Mg", "2e", 0.0921, 0.25, 0.5755], ["Mg", "2e", 0.3748, 0.25, 0.4816], ["Mg", "2e", 0.4446, 0.25, 0.9047], ["Mg", "2e", 0.6217, 0.25, 0.7079], ["Mg", "2e", 0.6756, 0.25, 0.2953], ["Mg", "2e", 0.7393, 0.25, 0.0091], ["Au", "2e", 0.1844, 0.25, 0.8274], ["Au", "2e", 0.4101, 0.25, 0.1506], ["Au", "2e", 0.8038, 0.25, 0.5386]], "relaxed_in": "r²SCAN", "starting_structure": "a calculated one from the Alexandria database"}, "values": {"sites": {"Au1": {"isomer_shift_mm_per_s": null, "quadrupole_splitting_mm_per_s": 1.28, "Vzz_1e21_V_per_m2": 11.8, "asymmetry": 0.36, "Vzz_axis": "along a"}, "Au2": {"isomer_shift_mm_per_s": null, "quadrupole_splitting_mm_per_s": 1.03, "Vzz_1e21_V_per_m2": 9.59, "asymmetry": 0.24, "Vzz_axis": "along a"}, "Au3": {"isomer_shift_mm_per_s": null, "quadrupole_splitting_mm_per_s": -0.48, "Vzz_1e21_V_per_m2": -4.27, "asymmetry": 0.66, "Vzz_axis": "at 15° to its shortest bond (to Mg)"}}}, "ground_state": {"method": "r²SCAN", "program": "dft", "energy_above_hull_meV_per_atom": 58, "magnetic_order": "none"}, "notes_on_the_results": {"notes": ["The parameters are for atoms at rest. Velocities are for the γ ray of 77.3 keV. The splitting has the sign of eQVzz, for the ground level's tabulated quadrupole moment Q of +547 mb (Stone, IAEA, INDC(NDS)-0833, 2021). A site's number counts its element's sites in the structure's order.", "At Au1 the isomer shift comes out as +6.65 mm/s.", "At Au2 the isomer shift comes out as +6.08 mm/s.", "At Au2, a coarser mesh of k-points changes the quadrupole splitting by 0.12 mm/s.", "At Au3 the isomer shift comes out as +5.90 mm/s.", "At Au3, a coarser mesh of k-points changes the quadrupole splitting by 0.09 mm/s.", "By Löwdin's projections in the DFT code, Au1's d orbitals hold 9.81 electrons, and dxy + dx²−y² − (dxz + dyz)/2 − dz² is +0.01, with z along the axis of Vzz; Au2's d orbitals hold 9.82 electrons, and dxy + dx²−y² − (dxz + dyz)/2 − dz² is 0.00, with z along the axis of Vzz; Au3's d orbitals hold 9.81 electrons, and dxy + dx²−y² − (dxz + dyz)/2 − dz² is 0.00, with z along the axis of Vzz. These counts move charge from anions to cations, so they compare only between sites with like neighbours, and to about 0.03 electron. A positive imbalance makes Vzz more positive, but uneven p orbitals, which aren't counted, often outweigh it.", "The isomer shift is against a source in Pt, from the density at the nucleus by a straight line that is fitted to the measured shifts of 12 sites. It misses those by nearly a fifth of their range, so the shift isn't given as a value."]}, "run_times": {"this_property": ["r²SCAN single point with electric field gradients (20 atoms, 420 k-points): 51 s on 16 vCPUs (Intel Xeon).", "r²SCAN single point with electric field gradients on a coarser k-mesh as a check (20 atoms, 180 k-points): 3.0 min on 4 vCPUs (Intel Xeon).", "r²SCAN single point (20 atoms, 180 k-points): 60 s on 16 vCPUs (Intel Xeon).", "Together these used 42 vCPU-minutes."]}}